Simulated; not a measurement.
{"formula": "La4AgIn3", "space_group": "P4/mmm", "property": "plasma frequency and Fermi velocity", "method": {"name": "r²SCAN", "program": "The DFT code and BoltzTraP2 26.3.1", "known_error": "In our tests on 28 metals, its plasma frequencies missed the measured ones by 13% in the median and were mostly too high, most of all in the magnets Fe and FeSn, at 1.7 and 2.6 times the measured."}, "notes": ["BoltzTraP2 interpolated the bands from 570 irreducible k-points. The sums over the Fermi surface are at 300 K, without spin–orbit coupling. The plasma frequency is Drude's, unscreened. All electrons are taken to have one mean free path λ, which isn't calculated. Correlations that make electrons heavier are left out.", "These are the figures of the magnetic order that is given, and can change much with that order."], "caution": "The crystal's structure or ground state is in some doubt; see the notes after the results.", "values": {"plasma_frequency_eV": 3.23, "rms_fermi_velocity_1e5_m_per_s": 4.11, "resistivity_times_mean_free_path_1e-16_ohm_m2": 23.1, "lowest_plasma_frequency_eV": 3.22, "highest_plasma_frequency_eV": 3.23, "resistivity_times_mean_free_path_along_best_axis_1e-16_ohm_m2": 22.3, "resistivity_times_mean_free_path_along_worst_axis_1e-16_ohm_m2": 24.9, "spin_polarisation_of_current_percent": -5}, "structure": {"cell": {"a": 3.754, "c": 17.074}, "sites": [["La", "2g", 0, 0, 0.1163], ["La", "2g", 0, 0, 0.3714], ["Ag", "1c", 0.5, 0.5, 0], ["In", "1d", 0.5, 0.5, 0.5], ["In", "2h", 0.5, 0.5, 0.2407]], "relaxed_in": "r²SCAN", "starting_structure": "a calculated one from the Alexandria database"}, "ground_state": {"method": "r²SCAN", "program": "dft", "energy_above_hull_meV_per_atom": 21, "magnetic_order": "ferrimagnetic", "kind_of_order_is_decided_in_this_method": false}, "notes_on_the_results": {"notes": ["The plasma frequency is 3.22 eV in the ab plane and 3.23 along c, with a root mean square of 3.23.", "The resistivity times λ is 22.3 × 10⁻¹⁶ Ω m² in the ab plane and 24.9 along c, with a harmonic mean of 23.1.", "The mean plasma frequency is 2.23 eV for the majority spin and 2.33 eV for the minority spin, which add in squares. In these sums the two spins have 0.41 and 0.30 states per eV and atom, with root-mean-square velocities of 3.71 and 4.61 × 10⁵ m/s. With one relaxation time, the current's spin polarisation is 5%, in favour of the minority spin.", "The remaining notes are on the crystal's structure and ground state.", "The magnetic order is undecided, since the lowest states are too close to rank with confidence. DFT often gives a metal weak moments that the real one lacks, so this one's may not be real."]}, "run_times": {"this_property": ["r²SCAN single point with band energies, 7 runs (8 atoms, 507 k-points, spin-polarised): from 23 s (bands at 44 k-points) to 57 s (bands at 320 k-points) on 16 vCPUs (AMD EPYC), summing to 4.7 min.", "BoltzTraP2, band interpolation and Boltzmann transport, 4 runs (8 atoms): from 8 s (18 bands, 44 irreducible k-points) to 14 s (17 bands, 225 irreducible k-points) on 4 vCPUs (AMD EPYC), summing to 45 s.", "Together these used 77 vCPU-minutes."]}}